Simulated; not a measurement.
{"formula": "CdHCl3", "space_group": "P2_1/m", "property": "relaxed structure and formation energy", "method": {"name": "r²SCAN+rVV10", "program": "dft", "known_error": "On molecular and organic crystals with hydrogen in our tests, none with a Hubbard U, it put 14 formation energies 0.1 eV per atom below their measured enthalpies, and made volumes 5% too small, on average. Its competing phases and elements may have used any of our builds. Put on one zero, their energies agreed within 0.13 meV per atom in nine of ten, but about one magnetic run in fifty ended in another state."}, "notes": ["The hull is built from a list of measured and predicted phases of these elements, in the same method. Most of those were relaxed by a learned potential and then loosely by DFT, which in a few left the potential's cell as it was.", "The formation energy leaves out zero-point energy, which matters with so much hydrogen.", "A label such as Cl1 counts that element's sites, in the structure's order.", "The formation energy is relative to hcp Cd, H₂ molecules and Cl₂ molecules.", "Our list of phases has no other structure of this formula, so none was compared.", "The gap of a halide in r²SCAN+rVV10 is typically 25 to 35% too narrow, by our tests."], "caution": "Some of these results are doubtful; see the notes after them.", "values": {"formation_energy_eV_per_atom": -1.095, "energy_above_hull_meV_per_atom": 15, "cohesive_energy_eV_per_atom": 2.62, "band_gap_eV": 4.26, "gap_is_direct": false, "least_direct_gap_eV": 4.35, "density_g_per_cm3": 3.34, "volume_Å3_per_atom": 21.87, "magnetic_order": "none", "dimensions_of_bonding": 1, "is_polar": false, "nearest_neighbours_Å": {"H–Cl": 1.32, "Cd–Cl": 2.57}, "neighbours": {"Cd": "6 Cl at 2.57 to 2.74 Å [CdCl₆ octahedron, angles 85 to 96°]", "H": "1 Cl at 1.32 Å, facing 1 Cl at 2.06 Å (Cl–H···Cl 177°)", "Cl1": "1 H at 2.06 Å (bonded to another atom) and 2 Cd at 2.57 Å (Cd–Cl–Cd 96°)", "Cl2": "1 H at 1.32 Å and 1 Cd at 2.74 Å", "Cl3": "3 Cd (2 at 2.64 and 1 at 2.67 Å)"}, "shortest_distances_of_other_pairs_Å": {"Cd–Cd": 3.83}, "lowest_mixture_of_other_formulas": [{"formula": "CdCl2", "space_group": "R-3m", "share_of_atoms": 0.6, "formation_energy_eV_per_atom": -1.429, "structure_is_from": "the Materials Project"}, {"formula": "HCl", "space_group": "Cmc2_1", "share_of_atoms": 0.4, "formation_energy_eV_per_atom": -0.632, "structure_is_from": "the Materials Project"}], "energy_above_that_mixture_meV_per_atom": 15}, "structure": {"cell": {"a": 6.411, "b": 3.826, "c": 8.964, "beta": 95.92}, "sites": [["Cd", "2e", 0.0687, 0.25, 0.3253], ["H", "2e", 0.2903, 0.25, 0.0356], ["Cl", "2e", 0.0907, 0.25, 0.8407], ["Cl", "2e", 0.4105, 0.25, 0.1648], ["Cl", "2e", 0.7565, 0.25, 0.501]], "relaxed_in": "r²SCAN+rVV10", "before_relaxation": {"source": "a calculated one from the Alexandria database", "space_group": "P2_1/m", "cell": {"a": 7.277, "b": 3.869, "c": 9.466, "beta": 98.53}, "sites": [["Cd", "2e", 0.041, 0.25, 0.3253], ["H", "2e", 0.2533, 0.25, 0.044], ["Cl", "2e", 0.1159, 0.25, 0.8323], ["Cl", "2e", 0.3494, 0.25, 0.1742], ["Cl", "2e", 0.7881, 0.25, 0.5104]]}}, "notes_on_the_results": {"notes": ["DFT reaches this structure both by itself and after a learned potential has taken the relaxation's first steps. No distortion of lower symmetry was looked for, except any that an order of spins or orbitals brings, so the crystal may be unstable against one.", "The crystal's relaxation moved far from the starting structure.", "Through its 6 Cl, Cd shares edges with 4 Cd.", "The strongest bonds, judged by their lengths, form chains, and the shortest contact between those is H–Cl at 2.06 Å. Between atoms other than H it is Cl–Cl at 3.38 Å.", "No moments survive from a start with parallel spins.", "The band gap is indirect, from the zone-boundary point k = (0.5, 0, −0.5) to Γ. The least direct gap lies at Γ. Here k is in the reciprocal axes of the conventional cell."]}, "run_times": {"relaxation_and_ground_state": ["The learned potential PET-MAD, first guess at the structure, which DFT may not use (10 atoms): 18 s on 4 vCPUs (AMD EPYC).", "r²SCAN+rVV10 single point, 2 runs (10 atoms, spin-polarised): 12 s (48 k-points) and 13 s (36 k-points) on 4 vCPUs (Intel Xeon 6975P-C).", "r²SCAN+rVV10 relaxation, 3 runs (10 atoms): from 7 s (30 k-points, 2 steps) to 19 s (48 k-points, 9 steps) on 4 vCPUs (Intel Xeon), summing to 41 s.", "r²SCAN+rVV10 relaxation (10 atoms, 192 k-points, 2 steps): 13 s on 16 vCPUs (AMD EPYC).", "r²SCAN+rVV10 single point with band energies, 2 runs (10 atoms, 48 k-points): 9 s (bands at 27 k-points) and 10 s (bands at 109 k-points) on 4 vCPUs (Intel Xeon 6975P-C).", "Together these used 10 vCPU-minutes."]}}